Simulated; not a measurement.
{"material": "amorphous Zr₅₃Ta₃₅Y₁₂ oxide", "nominal_atomic_percent": {"O": 67.9, "Ta": 11.24, "Y": 3.85, "Zr": 17.01}, "how_its_cells_were_made": "The learned potential PET-MAD-S 1.6 cooled 6 melts of about 100 atoms (starting temperature 3800 to 4500 K) at 83 to 99 K/ps, with its pressure corrected to DFT's, to 45% of their starting temperature, and then to 300 K in a few ps. VASP, in r²SCAN+rVV10 without spin, then relaxed each glass's atoms and volume at 0 K. Springs kept the hot anions from pairing. So fast a quench leaves more disorder than a real glass has, and the composition may really crystallise or unmix.", "cell": "Number 2 of 6. One cell's values scatter about the glass's.", "atoms_in_the_cell": {"O": 65, "Ta": 10, "Y": 4, "Zr": 17}, "structure": {"method": "A learned potential's quench, last relaxed in r²SCAN+rVV10 by our DFT code.", "cubic_cell_side_angstrom": 10.736, "positions_angstrom": {"O": [[6.94, 7.03, 10.29], [6.37, 7.32, 1.89], [9.3, 5.93, 0.47], [4.88, 5.72, 4.16], [7.09, 9.8, 2.28], [4.54, 2.75, 8.08], [3.58, 10.3, 8.1], [9.27, 3.03, 9.1], [0.06, 8.11, 2.7], [5.66, 4.14, 1.6], [7.69, 5.39, 3.13], [1.23, 5.65, 0.8], [10.35, 4.62, 2.83], [3.09, 3.7, 1.32], [4.15, 5.28, 9.9], [7.31, 9.62, 9.7], [3.37, 7.93, 9.55], [6.69, 7.38, 4.52], [2.52, 1.15, 5.3], [8.71, 4.77, 5.36], [8.88, 9.46, 7.54], [2.76, 7.5, 3.9], [8.33, 3.55, 1.38], [5.19, 9.53, 0.28], [4.88, 8.98, 5.08], [6.86, 4.39, 9.93], [1.86, 10.69, 2.16], [10.65, 7.43, 7.09], [6.74, 3.57, 4.49], [1.9, 8.07, 0.99], [1.26, 9.7, 7.49], [2.28, 4.93, 3.44], [10.39, 0.8, 8.49], [6.3, 1.7, 9.63], [8.98, 8.81, 0.71], [1.1, 2.29, 2.74], [7.81, 2.11, 7.08], [5.88, 7.78, 7.91], [5.1, 1.63, 5.96], [4.15, 3.09, 4.05], [1.21, 9.64, 4.61], [0.79, 10.58, 10.45], [5.04, 1.28, 2.22], [3.9, 6.32, 1.72], [3.21, 1.19, 10.4], [3.83, 9.24, 2.56], [10.64, 4.25, 7.31], [7.95, 6.77, 6.5], [10.06, 0.31, 2.9], [0.42, 5.97, 5.2], [10.31, 0.55, 5.97], [6.93, 0.13, 4.83], [2.56, 7.44, 6.5], [0.44, 3.04, 0.43], [8.93, 5.72, 8.48], [9.09, 0.84, 0.23], [1.6, 6.01, 9.18], [7.85, 1.69, 3.16], [10.15, 2.65, 4.88], [10.71, 8.27, 9.62], [6.1, 10.49, 7.58], [6.1, 5.05, 6.77], [8.88, 9.17, 4.71], [1.78, 2.2, 7.65], [2.86, 4.63, 6.16]], "Ta": [[4.2, 4.46, 2.74], [7.06, 8.69, 0.63], [8.25, 10.54, 3.49], [1.15, 4.08, 2.03], [6.12, 1.61, 7.65], [2.99, 6.42, 0.02], [6.87, 5.57, 5.08], [2.22, 6.05, 5.15], [1.8, 8.82, 2.79], [9.72, 5.79, 6.66]], "Y": [[6.95, 8.91, 6.13], [3.1, 9.74, 5.92], [10.56, 4.7, 9.69], [4.61, 3.21, 10.33]], "Zr": [[1.84, 0.58, 8.81], [3.87, 0.09, 1.28], [0.72, 1.09, 4.36], [8.73, 3.58, 3.55], [7.34, 5.47, 1.1], [9.9, 2.27, 7.15], [5.89, 1.84, 4.04], [8.0, 2.52, 10.45], [9.44, 9.94, 9.48], [3.34, 2.73, 6.38], [0.21, 1.09, 1.13], [4.96, 7.72, 3.43], [1.6, 7.78, 8.31], [6.9, 5.98, 8.42], [10.31, 9.3, 6.17], [10.56, 7.46, 0.81], [5.12, 9.25, 8.97]]}}, "density": {"method": "The volume that VASP's r²SCAN+rVV10 gave after the learned potential's quench.", "known_error": "It was 4% from the measured density (root mean square) in 45 oxide glasses and dense films.", "g_per_cm3": 6.38}, "thermal_conductivity": {"method": "Calculated by the harmonic theory of Allen and Feldman, in r²SCAN+rVV10 without spin, by our plane-wave PAW DFT code. That relaxed the cell's atoms again at its volume, to 0.003 eV/Å, and found its force constants by perturbation theory, at 500 eV and Γ. They were interpolated to 4×4×4 wavevectors, with the long-ranged forces of the Born charges. A mode's diffusivity sums its couplings to the others by the heat flux, and we gave that sum's delta function a Gaussian's standard deviation of 1.2 meV, which is four spacings of the lower half of the modes. The modes have Bose–Einstein statistics, and the structure is frozen at every temperature. Anharmonicity, the long free paths of sound waves, any electrons' heat and a film's interfaces are left out.", "known_error": "It usually reads low, and it failed its check on films. For about 55 bulk oxide glasses at room temperature, it gave a median 0.8 of the measured value, and 0.65 to 1.1 for eight in ten. About a quarter of those were measured as diffusivities, which we multiplied by our own heat capacities. For 19 oxide and nitride films the median was 0.8 too, but that range was 0.5 to 1.6, and it predicted the changes between one laboratory's films no better than assuming none. In–Zn and In–Ga–Zn oxides read 0.45 to 0.75, and no oxide of Hf or Zr could be checked. Other temperatures are nearly unchecked, and the cold values can be much lower still, as Si₃N₄'s was at 100 K.", "at_300_k_w_per_m_k": 0.897, "along_x_y_and_z_at_300_k_w_per_m_k": [0.86, 0.853, 0.978], "by_temperature_w_per_m_k": {"100 K": 0.432, "150 K": 0.608, "200 K": 0.737, "250 K": 0.83, "300 K": 0.897, "400 K": 0.98, "500 K": 1.03, "600 K": 1.05}}, "dielectric_response": {"method": "Perturbation theory in r²SCAN+rVV10 by our DFT code, on a shifted 2×2×2 mesh, with the ions' part from the harmonic modes at Γ. One soft mode can dominate that part in a cell.", "known_error": "These weren't themselves checked against measurements. In 356 oxide cells both constants were a median 2% above those of a method in VASP, whose static constant erred by about 25% against measured oxides. That one was 1.6 to 1.8 times too high for five of nine films with much La or Zr, and only 0.4 to 0.6 of the four highest measured constants, those of Nb₂O₅, SrTa₂O₆, LaLuO₃ and a bismuth borate.", "electronic_dielectric_constant": 4.51, "static_dielectric_constant": 19.6, "mean_born_charges_e": {"O": -2.52, "Ta": 5.93, "Y": 4.02, "Zr": 5.2}}, "run_times": ["r²SCAN+rVV10 relaxation, perturbation theory with a field and Allen–Feldman sums in our DFT code (96 atoms): 491 s on 16 vCPUs (AMD EPYC)."]}